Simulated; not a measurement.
{"formula": "Sr2ZnIrO6", "space_group": "I4/m", "property": "magnetic ground state among collinear orders", "method": {"name": "r²SCAN", "program": "dft", "known_error": "On insulators without a U in our tests, it told rightly whether a magnet has a net moment or is an antiferromagnet in 124 of 135, missed measured ordered moments by 0.4 μB on average, and gave an order to 9 of 22 that really have none. Its competing phases and elements may have used one too. Put on one zero, their energies agreed within 0.13 meV per atom in nine of ten, but about one magnetic run in fifty ended in another state."}, "notes": ["The moments are spins alone, and a site's is that within a sphere whose radius is about 0.4 of its atom's shortest bond. That holds only a third to three quarters of a 4d or 5d ion's spin.", "A label such as O1 counts that element's sites, in the structure's order.", "The values with spin–orbit coupling rest on a further run, with no atom moved and the spins started along c. All the others leave it out.", "The magnetic orders were compared without spin–orbit coupling, which is strong on Ir, and can change which is lowest."], "caution": "Some of these results are doubtful; see the notes after them.", "values": {"magnetic_order": "antiferromagnetic", "kind_of_order_is_decided_in_this_method": true, "net_moment_μB_per_formula_unit": 0.0, "site_moments_μB": {"Ir": [1.14, -1.14], "O1": [0.16, -0.16], "O2": [0.18, -0.18]}, "with_spin_orbit": {"sizes_of_spin_moments_μB": {"Ir": 1.07, "O": 0.16}}, "without_it_on_the_same_k_points": {"sizes_of_spin_moments_μB": {"Ir": 1.14, "O": 0.17}}, "list_of_orders": [{"order": "the ground state's order (spins opposed in none of the Ir–Ir pairs at 5.54 Å and all at 5.62 Å)", "energy_meV_per_magnetic_atom": -50}, {"order": "spins opposed in all of the Ir–Ir pairs at 5.54 Å and half at 5.62 Å", "energy_meV_per_magnetic_atom": -38}, {"order": "spins opposed in half of the Ir–Ir pairs at 5.54 Å and half at 5.62 Å", "energy_meV_per_magnetic_atom": -33}, {"order": "parallel spins", "energy_meV_per_magnetic_atom": 0}]}, "structure": {"cell": {"a": 5.543, "c": 8.038}, "sites": [["Sr", "4d", 0, 0.5, 0.25], ["Zn", "2a", 0, 0, 0], ["Ir", "2b", 0, 0, 0.5], ["O", "4e", 0, 0, 0.2597], ["O", "8h", 0.2147, 0.3015, 0]], "relaxed_in": "r²SCAN", "starting_structure": "a calculated one from the Open Quantum Materials Database"}, "ground_state": {"method": "r²SCAN", "program": "dft", "energy_above_hull_meV_per_atom": 0}, "notes_on_the_results": {"notes": ["By their coarse meshes of k-points, the list's energies can be several meV off.", "Spins are parallel out to 5.54 Å, and opposed in all of the Ir–Ir pairs at 5.61 Å and in none at 7.84 Å. The spins form alternating (001) layers, 4.0 Å apart.", "This is the lowest state found from five collinear starts. The list's distances and energies, per Ir, are from rougher runs with fewer k-points, on the structure relaxed from parallel spins. With the two compared states relaxed and with the full k-points, this state lies 51 meV per Ir below parallel spins. The list leaves out the state without moments, which lies at +527.", "Without a U, the gap in r²SCAN of a compound with moments on an open d shell can be several times too narrow."]}}